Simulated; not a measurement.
{"formula": "Y2FeC4", "space_group": "Ibam", "property": "orbital make-up of the electronic states", "method": {"name": "r²SCAN, with Löwdin's projections of the states", "program": "our DFT code", "known_error": "In our tests on 61 crystals, our DFT code and VASP agreed within 0.05 eV on a centre and 1 point on a share nine times in ten, but another choice of orbitals often changes a share by 10 to 60% of itself, and typically moves a centre by 0.1 eV, or by 0.3 for an early metal's d and 0.7 for a metal's p."}, "notes": ["Our DFT code projects the states on free atoms' orbitals, made orthogonal by Löwdin's method, and our own script averages over energy, so counts and shares are approximate.", "A shell's centre is the mean energy of the middle 80% of its filled states, over all its element's atoms, and its marks are the means around their 10% and 90% points. Its count includes its share of the bonds, so a formally empty shell has one too.", "Energies are from the Fermi level, and states are counted down to −12 eV, or −17 for Y 4d and C 2p. A shell may have gaps between its marks, so its centre is a mean and needn't be a level. Weight in a distant band can pull a mark far out, and the centre too.", "Densities of states are of both spins, and are converged to about 5%, except beside narrow peaks and in dips. Those at the Fermi level are averaged over about 0.1 eV, so beside a steep edge they take in its tail.", "The rest of the states lies in shells that aren't named, such as most elements' outer s, or in no orbital, as between the atoms. Most metals' empty p shells aren't projected on, so their neighbours' counts and shares take in part of that weight.", "The d shell of Y is wide enough to take in part of the neighbours' states, so its weight in the filled states and at the Fermi level can be too high.", "The remaining notes are on the crystal's structure and ground state.", "r²SCAN puts the magnetic metals Cr, Fe and Co too low in energy beside many of their compounds, so one that has been made can seem unstable, most of all where that element is among its competing phases."], "caution": "The crystal's structure or ground state is in some doubt; see the notes after the results.", "structure": {"cell": {"a": 7.451, "b": 9.663, "c": 5.008}, "sites": [["Y", "8j", 0.1579, 0.356, 0], ["Fe", "4a", 0, 0, 0.25], ["C", "8j", 0.1638, 0.6286, 0], ["C", "8j", 0.1648, 0.0777, 0]], "relaxed_in": "r²SCAN", "starting_structure": "a calculated one from the Materials Project"}, "values": {"filled_shells": {"Y 4d": {"electrons_per_atom": 1.8, "centre_eV": -3.69, "lower_mark_eV": -10.7, "upper_mark_eV": -0.9}, "Fe 3d": {"electrons_per_atom": 6.8, "centre_eV": -2.1, "lower_mark_eV": -5.8, "upper_mark_eV": -0.7}, "C 2p": {"electrons_per_atom": 3.2, "centre_eV": -4.74, "lower_mark_eV": -9.7, "upper_mark_eV": -1.3}}, "states_at_the_fermi_level_per_eV_per_atom": 0.025, "mean_states_per_eV_per_atom_in_ranges_from_the_fermi_level": {"−1.5 to 0 eV": 0.54, "−0.3 to 0 eV": 0.12, "0 to 0.3 eV": 0.026, "0 to 1.5 eV": 0.31}, "shares_at_the_fermi_level_percent": {"Fe 3d": 37, "C 2p": 33, "Y 4d": 26, "the rest": 4}, "states_at_the_fermi_level_per_eV_per_atom_of_its_element": {"Y 4d": 0.023, "Fe 3d": 0.065, "C 2p": 0.015}}, "ground_state": {"method": "r²SCAN", "program": "our DFT code", "energy_above_hull_meV_per_atom": 6, "magnetic_order": "antiferromagnetic"}, "notes_on_the_results": {"notes": ["Within 1.5 eV of the Fermi level the density of states, per eV and atom and averaged over about 0.1 eV, is highest (0.89) at −1.40 eV. It stays above half of that from −1.98 to −0.53 eV. Within 1.5 eV of the Fermi level it is lowest (0.018) at +0.05 eV.", "The remaining notes are on the crystal's structure and ground state.", "DFT often gives a metal weak moments that the real one lacks, so this one's may not be real."]}, "run_times": {"this_property": ["Our DFT code, r²SCAN single point with density of states (28 atoms, 192 k-points, 1,176-point k-mesh for the density of states, spin-polarised): 8.7 min on 16 vCPUs (AMD EPYC)."]}}